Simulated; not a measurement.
{"formula": "CrRu6Ga5", "space_group": "Immm", "property": "Mössbauer parameters", "of": {"nucleus": "99Ru"}, "method": {"name": "r²SCAN", "program": "dft", "known_error": "In our tests its isomer shifts missed 11 measured ones by 0.06 mm/s on average, of a range of 1.9."}, "notes": ["The parameters are for atoms at rest. Velocities are for the γ ray of 89.4 keV. The coupling is eQVzz, for the excited level's tabulated quadrupole moment Q of +231 mb (Stone, IAEA, INDC(NDS)-0833, 2021). A site's number counts its element's sites in the structure's order.", "The hyperfine field rests on the calculated magnetic order, leaves out its orbital and dipolar parts, which can be as large, and isn't given as a value. In our tests on two oxides, with parallel spins, it was 0.9 and 2.9 times the measured one.", "The isomer shift is against Ru metal, from the density at the nucleus by a straight line that is fitted to the measured shifts of 11 sites. Four of those are complex ions, which we calculated in salts of our own choice. We haven't compared this nucleus's calculated couplings with measured ones.", "The gradients are those of the magnetic state, whose order, uneven filling of the orbitals or slight distortion can give a site a gradient or an asymmetry that the structure's symmetry forbids.", "The remaining notes are on the crystal's structure and ground state.", "r²SCAN can give a metal moments that are too large, or that the real one lacks, and can choose the wrong order."], "values": {"sites": {"Ru1": {"isomer_shift_mm_per_s": -0.46, "quadrupole_coupling_mm_per_s": 0.13, "Vzz_1e21_V_per_m2": 1.62, "asymmetry": 0.32, "Vzz_axis": "along a", "contact_hyperfine_field_T": null}, "Ru2": {"isomer_shift_mm_per_s": -0.52, "quadrupole_coupling_mm_per_s": 0.09, "Vzz_1e21_V_per_m2": 1.13, "asymmetry": 0.02, "Vzz_axis": "along its bonds to Cr and Ga", "contact_hyperfine_field_T": null}}, "mean_isomer_shift_mm_per_s": -0.5}, "structure": {"cell": {"a": 4.246, "b": 5.993, "c": 12.712}, "sites": [["Cr", "2a", 0, 0, 0], ["Ru", "4h", 0, 0.2427, 0.5], ["Ru", "8l", 0, 0.2533, 0.1683], ["Ga", "2d", 0.5, 0, 0.5], ["Ga", "4i", 0, 0, 0.3315], ["Ga", "4j", 0.5, 0, 0.159]], "relaxed_in": "r²SCAN", "starting_structure": "a guess, made by putting other elements into another crystal's structure, and relaxing or resizing it with learned potentials"}, "ground_state": {"method": "r²SCAN", "program": "dft", "energy_above_hull_meV_per_atom": 0, "magnetic_order": "ferromagnetic"}, "notes_on_the_results": {"notes": ["At Ru1 the calculation gives a contact hyperfine field of +3.8 T, counted as positive along the crystal's net spin moment.", "At Ru2, a coarser mesh of k-points changes the quadrupole coupling by 0.01 mm/s.", "At Ru2 the calculation gives a contact hyperfine field of +3.8 T, counted as positive along the crystal's net spin moment.", "By Löwdin's projections, Ru1's d orbitals hold 7.49 electrons, and dxy + dx²−y² − (dxz + dyz)/2 − dz² is +0.03, with z along the axis of Vzz; Ru2's d orbitals hold 7.48 electrons, and dxy + dx²−y² − (dxz + dyz)/2 − dz² is +0.02, with z along the axis of Vzz. These counts move charge from anions to cations, so they compare only between sites with like neighbours, and to about 0.03 electron. A positive imbalance makes Vzz more positive, but uneven p orbitals, which aren't counted, often outweigh it."]}, "run_times": {"this_property": ["r²SCAN single point with electric field gradients, 2 runs (12 atoms, spin-polarised): 47 s (540 k-points) and 75 s (1,125 k-points) on 16 vCPUs (AMD EPYC).", "r²SCAN single point (12 atoms, 576 k-points, spin-polarised): 64 s on 16 vCPUs (AMD EPYC).", "Together these used 50 vCPU-minutes."]}}